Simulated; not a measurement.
{"formula": "La2PdAu", "space_group": "Pmc2_1", "property": "optical response and colour of a metal", "method": {"name": "r²SCAN", "program": "dft", "known_error": "In our tests on 21 metals, its reflectance near 633 nm missed the measured one by 4 percentage points in the median, but by 19 to 28 in copper, TiN and AuAl₂, and in an earlier test by 38 in VN."}, "notes": ["The spectrum is that of independent particles, without local fields or spin–orbit coupling. The free electrons' damping isn't calculated, but taken as 0.1 eV. The transitions between bands are smeared by 0.1 eV, and their lifetimes, which would smooth peaks and dips, are left out.", "A reflectance is a flat surface's at normal incidence, and the colour is that of its mirror reflection in daylight. They and ε are means over polarisations. The film is free-standing and has that mean ε, and the sunlight is AM1.5G. The sphere is far smaller than the wavelength, and a value for a range is a mean over photon energy. The dip is the lowest clear local minimum from 390 to 750 nm, and its place is only rough.", "r²SCAN puts the filled d bands of Au too high, so any transitions from them begin too low, in a true metal by some tenths of an eV. r²SCAN misplaces the f levels of La, so the transitions from or to them are unreliable.", "The lowest plasmon is taken as the first energy at which ε₁ rises through zero with an ε₂ under 2, or under 5 if that zero is sharp. The strongest peak of energy loss can lie far higher. Over 8 eV ε₁ often grazes zero, so the plasmon can be many eV wide, and another zero could have counted. Its energy hasn't been tested against measurement."], "structure": {"cell": {"a": 4.807, "b": 5.837, "c": 7.595}, "sites": [["La", "2a", 0, 0.1149, 0], ["La", "2b", 0.5, 0.3942, 0.3728], ["Pd", "2a", 0, 0.3991, 0.6435], ["Au", "2b", 0.5, 0.102, 0.7251]], "relaxed_in": "r²SCAN", "starting_structure": "a guess, made by putting other elements into a known structure and scaling its cell"}, "values": {"unscreened_plasma_energy_of_free_electrons_eV": 2.94, "least_unscreened_plasma_energy_over_polarisations_eV": 2.75, "polarisation_of_plasmon_and_onset": "none, as they are those of the mean ε", "lowest_plasmon_eV": 11.14, "interband_onset_eV": null, "reflectance_percent": {"450 nm": 43, "550 nm": 51, "633 nm": 51, "650 nm": 52}, "permittivity_at_633_nm": {"ε1": -2.0, "ε2": 15}, "dip_in_reflectance": {"wavelength_nm": 400, "reflectance_percent": 39}, "interband_ε2": {"0.5 eV": 58, "0.75 eV": 46, "1 eV": 40, "1.25 eV": 30, "1.5 eV": 20, "2 eV": 15, "3 eV": 8.9, "5 eV": 6.3}, "plasmonic_quality_−ε1/ε2_at_633_nm": 0.14, "colour_CIELAB": {"L*": 76, "a*": -1, "b*": 8, "C*": 8}, "sunlight_absorbed_by_an_opaque_piece_percent": 43, "daylight_through_a_10_nm_film_percent": 33, "width_of_hyperbolic_range_eV": 0.0, "absorption_of_a_small_sphere_in_water_um2_per_um3": {"400 to 700 nm": 22, "700 to 1350 nm": 6.2}, "mean_interband_ε2_from_800_to_2500_nm": 38}, "ground_state": {"method": "r²SCAN", "program": "dft", "energy_above_hull_meV_per_atom": 4, "magnetic_order": "none"}, "notes_on_the_results": {"notes": ["The free electrons' plasma energy is 2.94 eV (2.8 along a, 3.0 along b and 3.1 along c). The mean ε₁ first rises through zero at 2.98 eV, but with an ε₂ of 9.0 that is too damped to count as a plasmon. The lowest zero that is sharp, or has little loss, is the plasmon at 11.14 eV.", "The mean ε₂ of the transitions between bands is already over 1 at 0.3 eV, the lowest energy that is looked at, so no onset is given. A clear window, in which it stays under 1 just above the plasmon, is looked for only where the plasmon lies under 5 eV.", "At 633 nm, by axis, ε is −0.21 + 12i along a, −2.9 + 18i along b and −3.0 + 15i along c. Depending on the polarisation, it reflects 45% along a, 55% along b and 53% along c, a contrast of 10 points.", "The absorption of a small sphere of it in water has no strong, clear peak between 0.5 and 5 eV, but rises to 66 μm² per μm³ by 5 eV. The sphere's plasmon needs ε₁ near −3.5 and a small ε₂.", "From 2.60 eV to 4.09 eV, ε₁ is negative for one polarisation and positive for another, and that is the widest of several such stretches. But to count as hyperbolic it has to be larger in size than ε₂ in both, and no such range is 0.05 eV wide. Within that stretch it comes nearest at 3.48 eV, where ε is 2.0 + 11i along a, −2.0 + 11i along b and −0.92 + 9.0i along c."]}, "run_times": {"this_property": ["r²SCAN single point with independent-particle optics (8 atoms, 280 k-points, 140-point k-mesh for the optics, 177 bands, k·p interpolation between the k-points): 3.8 min on 4 vCPUs (Intel Xeon)."]}}